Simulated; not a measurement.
{"formula": "Hf2Ta2Pd", "space_group": "I4/mmm", "property": "plasma frequency and Fermi velocity", "method": {"name": "r²SCAN", "program": "The DFT code and BoltzTraP2 26.3.1", "known_error": "In our tests on 28 metals, its plasma frequencies missed the measured ones by 13% in the median and were mostly too high, most of all in the magnets Fe and FeSn, at 1.7 and 2.6 times the measured."}, "notes": ["BoltzTraP2 interpolated the bands from 525 irreducible k-points. The sums over the Fermi surface are at 300 K, without spin–orbit coupling. The plasma frequency is Drude's, unscreened. All electrons are taken to have one mean free path λ, which isn't calculated. Correlations that make electrons heavier are left out."], "values": {"plasma_frequency_eV": 4.85, "rms_fermi_velocity_1e5_m_per_s": 4.58, "resistivity_times_mean_free_path_1e-16_ohm_m2": 9.83, "lowest_plasma_frequency_eV": 3.64, "highest_plasma_frequency_eV": 5.35, "resistivity_times_mean_free_path_along_best_axis_1e-16_ohm_m2": 8.17, "resistivity_times_mean_free_path_along_worst_axis_1e-16_ohm_m2": 16.6}, "structure": {"cell": {"a": 3.344, "c": 16.674}, "sites": [["Hf", "4e", 0, 0, 0.4005], ["Ta", "4e", 0, 0, 0.2045], ["Pd", "2a", 0, 0, 0]], "relaxed_in": "r²SCAN", "starting_structure": "a calculated one from the Alexandria database"}, "ground_state": {"method": "r²SCAN", "program": "dft", "energy_above_hull_meV_per_atom": 25, "magnetic_order": "none"}, "notes_on_the_results": {"notes": ["The plasma frequency is 5.35 eV in the ab plane and 3.64 along c, with a root mean square of 4.85. On their own k-mesh, these sums have 0.80 states per eV and atom at the Fermi level.", "The resistivity times λ is 8.17 × 10⁻¹⁶ Ω m² in the ab plane and 16.6 along c, with a harmonic mean of 9.83."]}, "run_times": {"this_property": ["r²SCAN single point with band energies, 4 runs (5 atoms, 576 k-points): from 13 s (bands at 87 k-points) to 25 s (bands at 320 k-points) on 4 vCPUs (AMD EPYC), summing to 88 s.", "r²SCAN single point with band energies (5 atoms, 576 k-points, bands at 525 k-points): 9 s on 16 vCPUs (AMD EPYC).", "BoltzTraP2, band interpolation and Boltzmann transport, 3 runs (5 atoms, 6 bands): from 4 s (87 irreducible k-points) to 6 s (525 irreducible k-points) on 4 vCPUs (AMD EPYC), summing to 14 s.", "Together these used 9.2 vCPU-minutes."]}}